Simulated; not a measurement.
{"formula": "RbAuSe", "space_group": "Cmcm", "property": "point defect", "of": {"defect": "Rb vacancy"}, "method": {"name": "r²SCAN+rVV10 supercell at one k-point, searched from several starting structures in PBEsol, corrected for its size, and set against HSE06's band edges", "program": "VASP 6.6.1, with our DFT code for the band edges and the permittivity, and pydefect 0.10.1 for the correction", "known_error": "This sort of defect wasn't checked systematically, but donors' levels deeper than 0.1 eV were 0.4 eV from measured ones on average, and anion vacancies' 0.6 eV, and localised holes were up to 0.8 eV too deep; formation energies were 0.5 eV off for Schottky and Frenkel pairs, nearly all in halides, and a like calculation of neutral oxygen vacancies was 0.8 eV off."}, "notes": ["Charges from +1 to −1 were calculated, in a supercell of 48 atoms whose images lie 12.6 Å apart. There, at one mean-value k-point, away from Γ, VASP relaxed five defect structures with PBEsol, and then, with r²SCAN+rVV10, the best at each charge that the defect held. A relaxation stops, often at its first step in the second functional, once it is predicted to gain under 4 meV more in the first or 8 meV in the second, and that gain is counted. One that runs out of steps may have up to 50 meV left. The size correction (after Kumagai and Oba) uses a static permittivity of 5.3 to 9.5 by axis.", "The remaining notes are on the crystal's structure and ground state.", "The gap in r²SCAN+rVV10 is typically 20 to 30% too narrow, by our tests.", "With spin–orbit coupling a gap in r²SCAN+rVV10 is usually too narrow, so it needn't be nearer the real one than the gap without."], "caution": "Some of these results are doubtful; see the notes after them.", "structure": {"cell": {"a": 6.719, "b": 8.348, "c": 6.688}, "sites": [["Rb", "4c", 0, 0.3686, 0.25], ["Au", "4a", 0, 0, 0], ["Se", "4c", 0, 0.788, 0.25]], "relaxed_in": "r²SCAN+rVV10", "starting_structure": "a measured one from the Crystallography Open Database"}, "values": {"host_band_gap_eV": 2.66, "stable_charges": [0, -1], "further_charges_may_be_stable": true, "transition_levels": [{"charges": "0/-1", "above_valence_band_eV": 0.4, "below_conduction_band_eV": 2.26, "kind": "hole localised at the defect"}], "formation_energy_with_fermi_level_at_valence_band_top_eV": {"0": 1.09, "-1": 1.49}, "formation_energy_with_fermi_level_in_mid_gap_eV": 0.16, "growth_for_these_energies": {"favours_the_defect": "most", "chemical_potentials_from_elements_at_0_K_eV": {"Rb": -2.13}, "in_equilibrium_with": ["elemental Au", "solid RbAuSe₂ (structure by analogy)"]}, "opposite_growth": {"chemical_potentials_from_elements_at_0_K_eV": {"Rb": -1.61}, "in_equilibrium_with": ["elemental Au", "solid Rb₃AuSe₂ (structure by analogy)"], "adds_to_formation_energy_eV": 0.52}, "unpaired_electrons": {"0": 1, "-1": 0}}, "ground_state": {"method": "r²SCAN+rVV10", "program": "our DFT code", "energy_above_hull_meV_per_atom": 0, "magnetic_order": "none"}, "notes_on_the_results": {"notes": ["Aligned by the mean electrostatic potential, HSE06's valence-band top lies 0.37 eV below r²SCAN+rVV10's, and its conduction-band bottom 0.19 eV above r²SCAN+rVV10's, whose gap is 2.10 eV with the supercell's settings. These values leave out spin–orbit coupling, which narrows the ground state's gap by 0.10 eV. Unless it is said below, a deep level stays put while those edges move, so its depth changes by that edge's shift.", "At the level (0/−1) the hole is localised on and around one Se (one with 2 Au and 4 Rb neighbours). Its energy is taken from the orbital that it empties, in the distorted cell with that orbital filled, since r²SCAN would spread it out, and moves with the valence-band top from r²SCAN to HSE06. In our tests holes that spread this far over their neighbours came out 0.2 to 0.3 eV too deep in a cell of the usual size. It isn't known whether the defect can turn positive, since no starting structure put a second hole into the first one's distortion.", "At a charge of −1, its 5 nearest Se (at first 3.43 to 3.59 Å away) move about 0.05 Å outwards, its 6 nearest Au (at first 3.50 to 3.91 Å away) move by under 0.05 Å on average, and its 2 nearest Rb (at first 4.00 Å away) move about 0.4 Å inwards. At a charge of 0 the defect has the localised hole. 35% of its orbital is on one Se, with 32% in all on two Au and 19% in all on two more Se, up to 4.8 Å away. The first Se's 2 bonds to Au, of 2.43 Å, shorten by 0.04 Å, and its 4 bonds to Rb, of 3.45 to 3.57 Å, lengthen by between 0.12 and 0.17 Å.", "The following capture's numbers are only for information, and aren't settled, since the carrier is loosely trapped, and in GaN such a one's emission came out 0.8 eV too low. At a charge of 0 the defect can capture an electron from the conduction-band bottom, which frees 2.26 eV. The atoms then move, by 3.8 amu^½ Å in mass-weighted distance, and give 0.23 eV to phonons, so the emission peaks at 2.03 eV. Of that relaxation, 0.12 eV is the correction for the cell's size, mostly for the ions' polarisation beyond it. The motion and its forces are only those within the cell. By the forces that set off that motion, the phonons' mean energy is 18 meV, and so the Huang–Rhys factor is 12. That makes the band 0.15 eV wide at half its height in the cold, and 0.26 eV at 300 K. The two states' parabolas cross 4.5 eV up, which is the classical barrier to capture without light. Any error in HSE06's gap passes into these energies.", "With the Fermi level less than 1.17 eV below the conduction-band bottom its energy is below zero, so it would form until it had pushed the Fermi level back.", "HSE06 often makes so wide a gap too narrow, by a few tenths of an eV or, in the widest, by over 2 eV, so levels may lie further from one edge or both than is given, and one just inside the true gap may be missed. The edges' error also passes into the formation energies of charged states, and of those with a shallow or localised carrier."]}, "run_times": {"this_property": ["Our DFT code, r²SCAN single point, 2 runs (6 atoms): 6 s (60 k-points) and 6 s (192 k-points) on 4 vCPUs (AMD EPYC).", "Our DFT code, r²SCAN single point with band energies, 4 runs (6 atoms, 60 k-points): from 6 s to 8 s (both of those: bands at 16 k-points) on 4 vCPUs (AMD EPYC), summing to 29 s.", "Our DFT code, HSE06 single point with band energies (6 atoms, 64 k-points, bands at 3 k-points): 50 s on 16 vCPUs (AMD EPYC).", "Our DFT code, r²SCAN single point with band energies (6 atoms, 108 k-points, bands at 4 k-points): 8 s on 4 vCPUs (AMD EPYC).", "Our DFT code, r²SCAN DFPT Γ-point phonons, permittivity and Born charges with their ground state (6 atoms, 72 k-points, further k-points of its own for the field's response): 24 s on 16 vCPUs (AMD EPYC).", "pydefect, finite-size charge corrections, 12 runs: 2 to 3 s each on 4 vCPUs, summing to 33 s.", "Its runs, timed or not, include those on the perfect crystal, and any on an element, but not those behind its hull of competing phases."]}}